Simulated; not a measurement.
{"formula": "Sc2RhGa", "space_group": "Fm-3m", "property": "Bader charges", "method": {"name": "r²SCAN, with Bader's analysis of the density", "program": "our DFT code", "known_error": "In our tests on over 100 crystals, our DFT code's and VASP's mean charges of an element differed by 0.01 e in the median, and by about 0.3 e at most, in perchlorates, where our DFT code's match a calculation with all the electrons."}, "notes": ["A Bader charge is not an oxidation state: in a salt it's usually smaller, and in an alloy it also counts how the atoms share the space.", "Our own script averages the atoms' charges, and gives any maximum of the density on a bond between two like atoms of a non-metal or metalloid to those atoms.", "Electrons between the atoms, as in an electride, count as an atom's unless the density has a maximum there."], "caution": "The crystal's structure or ground state is in some doubt; see the notes after the results.", "values": {"mean_charges_e": {"Sc": 1.53, "Rh": -1.92, "Ga": -1.14}, "mean_basin_volumes_Å3": {"Sc": 11.0, "Rh": 26.5, "Ga": 22.3}}, "structure": {"cell": {"a": 6.562}, "sites": [["Sc", "8c", 0.25, 0.25, 0.25], ["Rh", "4a", 0, 0, 0], ["Ga", "4b", 0.5, 0.5, 0.5]], "relaxed_in": "r²SCAN", "starting_structure": "a calculated one from the Alexandria database"}, "ground_state": {"method": "r²SCAN", "program": "our DFT code", "energy_above_hull_meV_per_atom": 61, "magnetic_order": "none"}, "notes_on_the_results": {"notes": ["The remaining notes are on the crystal's structure and ground state.", "Another structure of this formula, one from Alexandria in space group P4/mmm, lies 37 meV per atom below the crystal."]}, "run_times": {"this_property": ["Our DFT code, r²SCAN single point with Bader charges (4 atoms, 14×14×14 k-mesh): 11 s on 4 vCPUs (Intel Xeon)."]}}